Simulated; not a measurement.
{"property": "core-level binding energies and their shifts (XPS)", "surface": "bare W(110)", "species": "Ru(EtCp)(dmpd) ((2,4-dimethylpentadienyl)(ethylcyclopentadienyl)ruthenium), adsorbed whole. Its Ru is bonded to 3 W of the surface; 2 of its C are each bonded to 3 W of the surface; 3 of its C are each bonded to 1 W of the surface; 3 of its H are each bonded to 1 W of the surface. Within the adsorbate 3 Ru–C bonds opened.", "structure_from": "r²SCAN+rVV10 in our DFT code relaxed it, after a search with a learned potential. It's the lowest structure found in which the adsorbate stays whole, and its reactions, which may lead lower, weren't searched for. In that functional it lies at -4.55 eV from the clean slab and the free adsorbate.", "series": ["Core levels after adsorption of compounds of Ru on bare W(110), changing the ligands", "Core levels after adsorption of Ru(EtCp)(dmpd) on the close-packed faces of bare metals, changing the metal", "Core levels after adsorption of Ru(EtCp)(dmpd) on the metals, nitrides and oxides that meet in selective deposition, changing the surface"], "slab": "The slab was cut from the bulk crystal, with 4 atomic layers. The lowest 2 are held at the bulk's places. Here its cell has 64 W, Ru, 14 C and 20 H in all, on 1.13 nm², which makes 0.88 of the added species per nm².", "definition": "A binding energy is the energy that takes one electron out of that atom's core shell, with the other electrons relaxed and the nuclei held, as in the main line of an X-ray photoelectron spectrum (XPS). It counts from the Fermi level. For a shift from a gas, the clean face's work function is added. A shift is this line less the other, so that a positive one is a higher binding energy. Its initial-state part is the change in the depth of the shell's Kohn–Sham level without a hole, and its final-state part is the rest, which is negative where the hole is better screened. Satellites, multiplets and vibrations are left out.", "method": "Plane-wave PAW DFT in VASP 6.6.1, in r²SCAN, RPBE and PBEsol, all on that one structure, with a cutoff of 450 eV, real-space projectors, Gaussian smearing of 0.15 eV, a Γ-centred 3×3 mesh, and the Coulomb kernel cut off across the vacuum. The PAW files are W_sv_GW, Ru, C and H. Each energy is the difference of two self-consistent total energies, with and without the hole (ΔSCF). The hole is spherical and has no spin, and the rest of the core is frozen. The runs have no spin. The electron goes to the Fermi level. Our own classical correction, for a charge and its mirror image with the calculated dipole, takes out the repulsion of the hole's periodic images. Charges are Bader's, from critic2, and count the hole's own. They're only a rough guide to a shift, since a hole makes its atom's basin swell, and the border between two atoms of one element moves easily. So a species' gain of Bader electrons overstates what the hole draws from the slab, most of all where its atom is bonded to the surface. A bond here is a distance within about 0.4 Å of the sum of two covalent radii.", "scale": "The calculation gives only differences, so each functional is made to match one measured line of each element, which no shift depends on: Ru 3d5/2 at 280 eV from the Fermi level in ruthenium (as given by the X-Ray Data Booklet); C 1s at 290.84 eV in CH4 gas (as given by Wang and Chong, 2025); W 4f7/2 at 31.4 eV from the Fermi level in tungsten (as given by the X-Ray Data Booklet).", "known_errors": "Our lab check was on faces of metals, clean and with atoms or small molecules. r²SCAN missed 19 measured shifts of the substrate's own top atoms by 0.07 eV on average, or 20% of their mean size (RPBE by 0.06 eV and PBEsol by 0.06 eV), and by 0.1 at most, and had the right sign in 15 of the 15 of 0.2 eV or more. It missed 34 binding energies by 0.20 eV on average, or 0.05% (RPBE by 0.26 eV and PBEsol by 0.27 eV), and by 0.7 at most. In a change of those from one species or surface to another it missed by 0.29 eV, or 23% of the changes' mean size. That met our own marks. It had no case like this one, with such a species on this sort of substrate, so these values' errors may be larger. A transition metal's own line in a compound is less sure: r²SCAN missed 6 measured shifts of Ti, Cr, Fe and Co between gases by 0.45 eV on average, or 18% (HSE06 by 0.30 eV). The scale of Ru is set in a metallic crystal, and carries over to other materials less well. On such scales r²SCAN's binding energies of gases were off from measurements by -0.1 to +0.1 eV for Sn, -1.2 to -0.3 eV for Ti, -1.1 to -0.3 eV for Cr, +0.3 to +0.4 eV for Fe and +0.2 to +0.9 eV for Co (at most 0.3%), and no other element was tested. A distance between such a line and another element's has that error too, and shifts between like compounds should be surer. On the molecules by which we chose the PAW files, r²SCAN's shifts differed on average from those of all-electron PySCF, whose whole core relaxes, by 0.34 eV for Ru (5%; 3 molecules; 0.07 eV in the final-state part alone), 0.05 eV for C (1%; 10 molecules; 0.03 eV in the final-state part alone) and 0.07 eV for W (1%; 4 molecules; 0.03 eV in the final-state part alone). In tests on Al, Cu or Ru, a line moved by 0.02 eV on average and 0.07 at most with the holes twice as far apart, at the same coverage (6 holes, in PBEsol); by 0.01 eV on average and 0.02 at most with a finer k-mesh (6 holes, in PBEsol); by 0.04 eV on average and 0.14 at most with a cutoff of 600 eV and exact projectors (6 holes, in r²SCAN). At the top of a tall species the holes' distance moved one by 0.11 eV. No thicker slab of a metal was tested. No shift of a surface species from a free molecule was checked against measurements, and such a one also has the error of the face's vacuum level. The lines are for this coverage, and include the field of the species in the other cells. In three PBEsol tests outside metals, a quarter of the coverage moved a line by 0.14 to 0.37 eV, or 14 to 27% of the species' change to the vacuum level. A line also depends on its structure: bonds 0.02 Å shorter moved one molecule's Hf 4f by 0.22 eV.", "doubts_on_the_structure": ["It counts as whole, but has 3 Ru–C bonds stretched by over 18%, and so has gone part of the way to a reaction."], "not_calculated": "The lines of 3 further sorts of atom in or beside the species.", "substrate": {"about": "Its own lines are of a hole in a supercell of 64 atoms of the bulk crystal, at the slab's calculated lattice. The scales' crystals have lattices of their own, so even a pure metal's line can differ a little from the one that sets its scale.", "binding_energy_eV": {"W 4f7/2": {"r²SCAN": 31.39, "RPBE": 31.39, "PBEsol": 31.39}}, "clean_face's_work_function_eV": {"r²SCAN": 4.92, "RPBE": 4.68, "PBEsol": 4.92}, "work_function_with_the_species_in_r²SCAN_eV": 3.23}, "lines": [{"line": "Ru 3d5/2", "atom": "Ru1", "which_is": "Ru in Ru(EtCp)(dmpd), bonded to 7 C, and to 3 W of the surface", "atoms_like_it_with_itself": 1, "bond_lengths_ang": {"C": "2.19 to 2.59", "surface W": [2.47, 2.76, 2.93]}, "height_over_the_clean_face's_outermost_heavy_atom_ang": 2.1, "binding_energy_eV": {"r²SCAN": 279.94, "RPBE": 279.93, "PBEsol": 279.93}, "shifts": [{"from": "free Ru(EtCp)(dmpd)'s Ru bonded to 10 C", "eV": {"r²SCAN": -0.76, "RPBE": -0.89, "PBEsol": -0.69}, "initial-state_part_in_r²SCAN_eV": 2.03, "final-state_part_in_r²SCAN_eV": -2.79}], "in_r²SCAN": {"bader_charge_without_and_with_the_hole_e": [0.01, -0.21], "species'_gain_of_bader_electrons_with_the_hole": 1.02, "correction_for_the_hole's_images_already_included_eV": 0.0}}, {"line": "C 1s", "atom": "C2", "which_is": "C in Ru(EtCp)(dmpd), bonded to 2 H and C, and to 3 W of the surface", "atoms_like_it_with_itself": 2, "bond_lengths_ang": {"H": [1.11, 1.12], "C": [1.52], "surface W": [2.25, 2.52, 2.54]}, "height_over_the_clean_face's_outermost_heavy_atom_ang": 1.8, "binding_energy_eV": {"r²SCAN": 284.47, "RPBE": 284.53, "PBEsol": 284.62}, "shifts": [{"from": "free Ru(EtCp)(dmpd)'s C bonded to 2 H, C and Ru", "eV": {"r²SCAN": 0.36, "RPBE": 0.21, "PBEsol": 0.35}, "initial-state_part_in_r²SCAN_eV": 2.71, "final-state_part_in_r²SCAN_eV": -2.35}], "in_r²SCAN": {"bader_charge_without_and_with_the_hole_e": [-0.54, -1.26], "species'_gain_of_bader_electrons_with_the_hole": 0.77, "range_of_the_like_atoms'_initial-state_shifts_from_this_one_eV": [0.0, 0.26], "correction_for_the_hole's_images_already_included_eV": 0.0}}, {"line": "C 1s", "atom": "C3", "which_is": "C in Ru(EtCp)(dmpd), bonded to 3 C, and to W of the surface", "atoms_like_it_with_itself": 1, "bond_lengths_ang": {"C": [1.51, 1.52, 1.52], "surface W": [2.22]}, "height_over_the_clean_face's_outermost_heavy_atom_ang": 2.2, "binding_energy_eV": {"r²SCAN": 284.1, "RPBE": 284.15, "PBEsol": 284.31}, "shifts": [{"from": "free Ru(EtCp)(dmpd)'s C bonded to 3 C and Ru (the one at 290.21 eV in r²SCAN, 1.43, 1.43, 1.51 and 2.15 Å from its heavy neighbours)", "eV": {"r²SCAN": -1.2, "RPBE": -1.28, "PBEsol": -1.13}, "initial-state_part_in_r²SCAN_eV": 1.3, "final-state_part_in_r²SCAN_eV": -2.5}], "in_r²SCAN": {"bader_charge_without_and_with_the_hole_e": [-0.16, -1.05], "species'_gain_of_bader_electrons_with_the_hole": 0.84, "correction_for_the_hole's_images_already_included_eV": -0.01}}, {"line": "C 1s", "atom": "C4", "which_is": "C in Ru(EtCp)(dmpd), bonded to H, 2 C and Ru, and to W of the surface", "atoms_like_it_with_itself": 1, "bond_lengths_ang": {"H": [1.14], "C": [1.44, 1.45], "Ru": [2.19], "surface W": [2.41]}, "height_over_the_clean_face's_outermost_heavy_atom_ang": 2.5, "binding_energy_eV": {"r²SCAN": 284.81, "RPBE": 284.83, "PBEsol": 284.94}, "shifts": [{"from": "free Ru(EtCp)(dmpd)'s C bonded to H, 2 C and Ru (the one at 289.85 eV in r²SCAN, 1.43, 1.43 and 2.19 Å from its heavy neighbours)", "eV": {"r²SCAN": -0.12, "RPBE": -0.27, "PBEsol": -0.12}, "initial-state_part_in_r²SCAN_eV": 2.16, "final-state_part_in_r²SCAN_eV": -2.28}], "in_r²SCAN": {"bader_charge_without_and_with_the_hole_e": [-0.35, -1.26], "species'_gain_of_bader_electrons_with_the_hole": 0.75, "correction_for_the_hole's_images_already_included_eV": -0.01}}, {"line": "C 1s", "atom": "C5", "which_is": "C in Ru(EtCp)(dmpd), bonded to 3 C and Ru, and to W of the surface", "atoms_like_it_with_itself": 1, "bond_lengths_ang": {"C": [1.44, 1.52, 1.52], "Ru": [2.34], "surface W": [2.56]}, "height_over_the_clean_face's_outermost_heavy_atom_ang": 2.6, "binding_energy_eV": {"r²SCAN": 284.9, "RPBE": 284.92, "PBEsol": 285.09}, "shifts": [{"from": "free Ru(EtCp)(dmpd)'s C bonded to 3 C and Ru (the one at 290.20 eV in r²SCAN, 1.43, 1.43, 1.50 and 2.15 Å from its heavy neighbours)", "eV": {"r²SCAN": -0.39, "RPBE": -0.51, "PBEsol": -0.34}, "initial-state_part_in_r²SCAN_eV": 2.01, "final-state_part_in_r²SCAN_eV": -2.4}], "in_r²SCAN": {"bader_charge_without_and_with_the_hole_e": [-0.16, -1.1], "species'_gain_of_bader_electrons_with_the_hole": 0.81, "correction_for_the_hole's_images_already_included_eV": -0.01}}, {"line": "C 1s", "atom": "C6", "which_is": "C in Ru(EtCp)(dmpd), bonded to H, 2 C and Ru", "atoms_like_it_with_itself": 4, "bond_lengths_ang": {"H": [1.08], "C": [1.4, 1.43], "Ru": [2.59]}, "height_over_the_clean_face's_outermost_heavy_atom_ang": 4.3, "doubt": "The hole draws much of an electron from the slab, although it lies over 4 Å above the surface. That state may be weak in a spectrum, whose main line would then lie higher.", "binding_energy_eV": {"r²SCAN": 284.51, "RPBE": 284.48, "PBEsol": 284.58}, "shifts": [{"from": "free Ru(EtCp)(dmpd)'s C bonded to H, 2 C and Ru (the one at 289.78 eV in r²SCAN, 1.43, 1.43 and 2.22 Å from its heavy neighbours)", "eV": {"r²SCAN": -0.36, "RPBE": -0.56, "PBEsol": -0.42}, "initial-state_part_in_r²SCAN_eV": 1.7, "final-state_part_in_r²SCAN_eV": -2.06}], "in_r²SCAN": {"bader_charge_without_and_with_the_hole_e": [-0.09, -1.26], "species'_gain_of_bader_electrons_with_the_hole": 0.8, "range_of_the_like_atoms'_initial-state_shifts_from_this_one_eV": [0.0, 0.19], "correction_for_the_hole's_images_already_included_eV": -0.04}}, {"line": "C 1s", "atom": "C7", "which_is": "C in Ru(EtCp)(dmpd), bonded to 3 C and Ru", "atoms_like_it_with_itself": 1, "bond_lengths_ang": {"C": [1.41, 1.43, 1.5], "Ru": [2.55]}, "height_over_the_clean_face's_outermost_heavy_atom_ang": 4.4, "doubt": "The hole draws much of an electron from the slab, although it lies over 4 Å above the surface. That state may be weak in a spectrum, whose main line would then lie higher.", "binding_energy_eV": {"r²SCAN": 284.85, "RPBE": 284.79, "PBEsol": 284.93}, "shifts": [{"from": "free Ru(EtCp)(dmpd)'s C bonded to 3 C and Ru (the one at 290.13 eV in r²SCAN, 1.42, 1.43, 1.50 and 2.23 Å from its heavy neighbours)", "eV": {"r²SCAN": -0.36, "RPBE": -0.59, "PBEsol": -0.44}, "initial-state_part_in_r²SCAN_eV": 1.84, "final-state_part_in_r²SCAN_eV": -2.2}], "in_r²SCAN": {"bader_charge_without_and_with_the_hole_e": [-0.15, -1.22], "species'_gain_of_bader_electrons_with_the_hole": 0.85, "correction_for_the_hole's_images_already_included_eV": -0.02}}, {"line": "C 1s", "atom": "C8", "which_is": "C in Ru(EtCp)(dmpd), bonded to 3 H and C", "atoms_like_it_with_itself": 3, "bond_lengths_ang": {"H": [1.08, 1.09, 1.1], "C": [1.52]}, "height_over_the_clean_face's_outermost_heavy_atom_ang": 3.7, "binding_energy_eV": {"r²SCAN": 285.0, "RPBE": 285.0, "PBEsol": 284.98}, "shifts": [{"from": "free Ru(EtCp)(dmpd)'s C bonded to 3 H and C (the mean of 3 such atoms, at 290.25 eV in r²SCAN)", "eV": {"r²SCAN": -0.33, "RPBE": -0.51, "PBEsol": -0.37}, "initial-state_part_in_r²SCAN_eV": 1.61, "final-state_part_in_r²SCAN_eV": -1.94}], "in_r²SCAN": {"bader_charge_without_and_with_the_hole_e": [0.06, -1.08], "species'_gain_of_bader_electrons_with_the_hole": 0.73, "range_of_the_like_atoms'_initial-state_shifts_from_this_one_eV": [-0.27, 0.22], "correction_for_the_hole's_images_already_included_eV": -0.04}}, {"line": "W 4f7/2", "atom": "W9", "which_is": "surface W bonded to H and 10 W, and to 2 C of the species", "atoms_like_it_with_itself": 1, "bond_lengths_ang": {"H": [2.09], "W": "2.73 to 3.17", "species C": [2.39, 2.52]}, "height_over_the_clean_face's_outermost_heavy_atom_ang": 0.1, "binding_energy_eV": {"r²SCAN": 31.46, "RPBE": 31.46, "PBEsol": 31.46}, "shifts": [{"from": "the substrate's own line", "eV": {"r²SCAN": 0.07, "RPBE": 0.07, "PBEsol": 0.07}, "initial-state_part_in_r²SCAN_eV": 0.25, "final-state_part_in_r²SCAN_eV": -0.18}], "in_r²SCAN": {"bader_charge_without_and_with_the_hole_e": [0.27, -0.29], "correction_for_the_hole's_images_already_included_eV": 0.0}}, {"line": "W 4f7/2", "atom": "W10", "which_is": "surface W bonded to 10 W, and to 2 C and Ru of the species", "atoms_like_it_with_itself": 1, "bond_lengths_ang": {"W": "2.67 to 3.20", "species C": [2.2, 2.56], "species Ru": [2.93]}, "height_over_the_clean_face's_outermost_heavy_atom_ang": 0.0, "binding_energy_eV": {"r²SCAN": 31.27, "RPBE": 31.28, "PBEsol": 31.29}, "shifts": [{"from": "the substrate's own line", "eV": {"r²SCAN": -0.13, "RPBE": -0.11, "PBEsol": -0.1}, "initial-state_part_in_r²SCAN_eV": -0.01, "final-state_part_in_r²SCAN_eV": -0.12}], "in_r²SCAN": {"bader_charge_without_and_with_the_hole_e": [0.39, -0.21], "correction_for_the_hole's_images_already_included_eV": 0.0}}, {"line": "W 4f7/2", "atom": "W11", "which_is": "surface W bonded to 10 W, and to 2 C of the species", "atoms_like_it_with_itself": 1, "bond_lengths_ang": {"W": "2.66 to 3.20", "species C": [2.22, 2.25]}, "height_over_the_clean_face's_outermost_heavy_atom_ang": 0.0, "binding_energy_eV": {"r²SCAN": 31.05, "RPBE": 31.08, "PBEsol": 31.08}, "shifts": [{"from": "the substrate's own line", "eV": {"r²SCAN": -0.34, "RPBE": -0.32, "PBEsol": -0.31}, "initial-state_part_in_r²SCAN_eV": -0.29, "final-state_part_in_r²SCAN_eV": -0.05}], "in_r²SCAN": {"bader_charge_without_and_with_the_hole_e": [0.34, -0.26], "correction_for_the_hole's_images_already_included_eV": 0.0}}, {"line": "W 4f7/2", "atom": "W12", "which_is": "surface W bonded to H and 10 W, and to C of the species", "atoms_like_it_with_itself": 2, "bond_lengths_ang": {"H": [2.09], "W": "2.68 to 3.16", "species C": [2.41]}, "height_over_the_clean_face's_outermost_heavy_atom_ang": 0.0, "binding_energy_eV": {"r²SCAN": 31.27, "RPBE": 31.28, "PBEsol": 31.29}, "shifts": [{"from": "the substrate's own line", "eV": {"r²SCAN": -0.12, "RPBE": -0.11, "PBEsol": -0.1}, "initial-state_part_in_r²SCAN_eV": 0.02, "final-state_part_in_r²SCAN_eV": -0.14}], "in_r²SCAN": {"bader_charge_without_and_with_the_hole_e": [0.11, -0.47], "range_of_the_like_atoms'_initial-state_shifts_from_this_one_eV": [0.0, 0.1], "correction_for_the_hole's_images_already_included_eV": 0.0}}], "agreement_of_the_functionals": {"shifts_whose_sign_they_agree_on": 11, "shifts_whose_sign_they_disagree_on": 0, "other_shifts_within_0.1_eV_of_zero_in_one_or_more": 1, "their_mean_span": "0.12 eV, or 33% of the shifts' mean size"}, "clean_face's_top_atoms'_binding_energies_in_r²SCAN_eV": ["W bonded to 10 W, 0.0 Å deep: 31.16", "W bonded to 14 W, 2.2 Å deep: 31.40"], "structure": {"about": "In Å, with z along the outward normal. The atoms with lines are numbered, and the rest of the species and the slab's nearest atoms follow.", "cell_ang": [[10.951, 0.0, 0.0], [-3.65, 10.325, 0.0], [0.0, 0.0, 25.0]], "atoms": ["Ru1 0.00 0.00 0.00", "C2 -4.49 -0.40 -0.28", "C3 -3.14 -0.96 0.14", "C4 1.92 -0.97 0.40", "C5 -1.83 1.37 0.47", "C6 1.29 0.29 2.23", "C7 0.59 -0.95 2.29", "C8 -1.33 2.22 1.62", "W9 -4.31 1.42 -2.02", "W10 -1.51 1.41 -2.08", "W11 -3.36 -1.20 -2.06", "W12 -2.48 3.96 -2.08", "C 0.97 -1.73 1.18", "C -0.30 -1.43 3.40", "C -0.57 -0.41 4.50", "C 2.10 0.30 1.09", "H 0.69 -2.76 0.99", "H -1.25 -1.79 2.98", "H 0.17 -2.32 3.83", "H -1.11 0.46 4.12", "H 0.36 -0.06 4.95", "H -1.18 -0.86 5.29", "H 1.20 1.10 2.93", "H 2.79 1.07 0.79", "H 2.79 -1.48 -0.13", "C -3.23 -2.22 0.99", "C -2.11 -0.02 0.72", "C -2.72 2.23 -0.42", "H -5.36 -0.99 0.09", "H -4.71 0.63 0.06", "H -4.01 -2.89 0.63", "H -3.45 -1.97 2.04", "H -2.28 -2.77 0.96", "H -1.92 -0.28 1.77", "H -0.79 1.64 2.36", "H -2.18 2.71 2.11", "H -0.66 3.01 1.26", "H -3.81 2.11 -0.11", "H -2.58 3.31 -0.09", "W 2.08 -1.15 -1.99", "W -6.11 -1.13 -2.08", "W -0.70 -1.23 -2.02", "W -0.65 2.69 -4.26", "W -3.39 2.68 -4.26", "W 1.17 1.46 -2.03", "W -2.48 0.11 -4.25", "W -1.57 5.28 -4.27", "W -2.49 -3.78 -2.12", "W -3.43 6.51 -2.12", "W -4.33 -2.48 -4.29", "W -5.27 4.00 -2.09", "W 0.27 4.00 -2.12", "W -5.22 0.10 -4.26", "W -7.06 1.46 -2.12", "W -0.69 6.56 -2.12", "W 0.26 0.10 -4.24", "W -1.59 -2.48 -4.29", "W -4.30 5.27 -4.26", "W -5.23 -3.76 -2.13", "W -6.13 2.68 -4.25"]}, "run_times": ["the ground state of a slab in VASP, in PBEsol and then RPBE and then r²SCAN (99 atoms): 7,561 s on 16 vCPUs (AMD EPYC).", "a core hole of a slab in VASP, in PBEsol and then RPBE and then r²SCAN, 12 runs (99 atoms): 3,685 to 12,662 s each on 16 vCPUs (AMD EPYC, Intel Xeon)."]}